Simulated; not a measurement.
{"formula": "Mg3Cu2Ga4", "space_group": "C2/m", "property": "electric field gradients and quadrupole couplings", "method": {"name": "r²SCAN", "program": "dft", "known_error": "In our tests on 74 crystals, 83 quadrupole couplings of various elements lay typically 10% from the measured ones, and within 25% four times in five, though small ones can be far off."}, "notes": ["The gradients are for atoms at rest. Vzz is the tensor's principal value of largest size. A coupling is the size of eQVzz/h, for the isotope's tabulated quadrupole moment Q (Stone, IAEA, INDC(NDS)-0833, 2021). A site's number counts its element's sites in the structure's order."], "caution": "Some of these results are doubtful; see the notes after them.", "structure": {"cell": {"a": 9.635, "b": 4.166, "c": 8.285, "beta": 114.59}, "sites": [["Mg", "2a", 0, 0, 0], ["Mg", "4i", 0.3192, 0, 0.37], ["Cu", "4i", 0.4104, 0, 0.7391], ["Ga", "4i", 0.0211, 0, 0.3576], ["Ga", "4i", 0.2626, 0, 0.9156]], "relaxed_in": "r²SCAN", "starting_structure": "a calculated one from the Alexandria database"}, "values": {"sites": {"Mg1": {"Vzz_1e21_V_per_m2": 0.38, "asymmetry": 0.14, "isotope": "25Mg", "quadrupole_coupling_size_MHz": 1.83, "highest_NQR_line_MHz": 0.545}, "Mg2": {"Vzz_1e21_V_per_m2": -0.36, "asymmetry": 0.91, "isotope": "25Mg", "quadrupole_coupling_size_MHz": 1.73, "highest_NQR_line_MHz": 0.466}, "Cu": {"Vzz_1e21_V_per_m2": 3.75, "asymmetry": 0.14, "Vzz_axis": "at 88° to its shortest bond (to Ga)", "isotope": "63Cu", "quadrupole_coupling_size_MHz": 20.0, "highest_NQR_line_MHz": 10.0}, "Ga1": {"Vzz_1e21_V_per_m2": 5.84, "asymmetry": 0.68, "isotope": "69Ga", "quadrupole_coupling_size_MHz": 24.1, "highest_NQR_line_MHz": 13.0}, "Ga2": {"Vzz_1e21_V_per_m2": 6.55, "asymmetry": 0.71, "isotope": "69Ga", "quadrupole_coupling_size_MHz": 27.1, "highest_NQR_line_MHz": 14.6}}}, "ground_state": {"method": "r²SCAN", "program": "dft", "energy_above_hull_meV_per_atom": 50, "magnetic_order": "none"}, "notes_on_the_results": {"notes": ["By Löwdin's projections, Cu's d orbitals hold 9.77 electrons, and dxy + dx²−y² − (dxz + dyz)/2 − dz² is −0.07, with z along the axis of Vzz. These counts move charge from anions to cations, so they compare only between sites with like neighbours, and to about 0.03 electron. A positive imbalance makes Vzz more positive, but uneven p orbitals, which aren't counted, often outweigh it.", "At Mg1, Mg2, Ga1 and Ga2, a coarser mesh of k-points may change the gradient by up to a quarter, or by 0.04 × 10²¹ V/m² where it is small.", "Where the asymmetry is near 1, Vzz's sign and axis say little.", "The remaining notes are on the crystal's structure and ground state.", "The crystal's relaxation moved far from the starting structure."]}, "run_times": {"this_property": ["r²SCAN single point with electric field gradients, 2 runs (9 atoms): 22 s (1,344 k-points) and 41 s (2,880 k-points) on 16 vCPUs (AMD EPYC).", "r²SCAN single point (9 atoms, 576 k-points): 15 s on 16 vCPUs (AMD EPYC).", "Together these used 21 vCPU-minutes."]}}